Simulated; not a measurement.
{"fragment": "Ti(CH3CH(CH2)CH3)CpCl2", "formula": "TiC9H14Cl2", "abbreviations": {"CH3CH(CH2)CH3": "isobutyl, C4H9", "Cp": "cyclopentadienyl, C5H5"}, "face": "γ-TiAl(110)", "about": "Part of a network of reactions for the thermal atomic layer deposition of TiAl on itself. The slab was cut from the crystal at rev-vdW-DF2's lattice (a = 2.808, c = 4.064 Å), and is 8.4 Å thick, with its lowest 57% of atoms held and Al outermost. Its indices are those of the usual four-atom cell, whose a is √2 times that one. In rev-vdW-DF2 it had the lowest surface energy, by only 1 to 3%, of 8 endings of 5 low-index faces that aren't polar, each in its smallest cell, at chemical potentials midway between those of the film's equilibria with its two neighbouring solids. In rev-vdW-DF2's tests of this slab with Cl, CO and an adatom, a finer k-mesh than the energies' moved an energy of adsorption by up to 0.02 eV (1.3%), a wider cell (where the site was the same) by 0.02 eV (1.4%), and more held layers by 0.09 eV (6.0%), where the percentages are of those energies' mean size. The film is taken to be this form of the crystal, though it may grow in another, or be amorphous. The clean slab has no moment in rev-vdW-DF2, but r²SCAN+rVV10 has a magnetic state that is 5 meV an atom lower, which isn't used.", "method": "Plane-wave PAW DFT. rev-vdW-DF2 made the structures and vibrations, from starts that learned potentials proposed, and r²SCAN+rVV10, optB88-vdW and RPBE are single points on those structures. optB88-vdW is close kin to rev-vdW-DF2, so their agreement shows little, and RPBE has no dispersion, so it binds large fragments too weakly. A star marks what is adsorbed. Each fragment is alone in its cell on a clean face, where a film that grows is crowded and rough. Energies are electronic, with no zero-point energy unless they say so. The slab is Al64Ti48, with its lowest 64 atoms held, in a cell of 1.83 nm² by 27.5 Å, with a dipole correction. Its k-mesh is 2×2 shifted for structures and 2×2 shifted for energies, which are extrapolated from a Gaussian smearing of 0.2 eV. Each energy had a search for lower electronic states. rev-vdW-DF2's also tested for a magnet, and the other methods have spin only where it found one. Free molecules and solids were relaxed in rev-vdW-DF2 too, in cells and meshes of their own, and each method has one cutoff for them and the slab. Atoms count as bonded within 1.22 times the sum of their covalent radii plus 0.1 Å, and hollows of different stacking aren't told apart. Wavenumbers are with the slab held still, so by the reduced mass the stretch of a bond to one of its atoms is too low, by up to about half where that atom is much the lighter.", "search": "The learned potential PET-MAD relaxed 112 starts, which were made by docking it at random sites. It then tried 96 changes to the lowest. Another learned potential relaxed 144 more starts. DFT relaxed 5 of the proposed structures. Its state came from none of those searches' starts, but from a second search or a saddle's descent.", "known_errors": ["Against 9 binding energies of H, O and small molecules on Ru, Rh and Ir, derived from measurements, the mean absolute error was 0.33 eV (29% of the mean size) in rev-vdW-DF2, 0.49 (43%) in r²SCAN+rVV10, 0.33 (29%) in optB88-vdW and 0.29 (25%) in RPBE. In rev-vdW-DF2, all of them were too strong. RPBE's error is mostly that of NH₃ and two alkanes, which it binds too weakly or not at all. In rev-vdW-DF2, 7 differences between them of over 0.2 eV (0.61 on average) were 25% off, and 100% had the right sign. So rev-vdW-DF2 missed our pass mark (0.2 eV and 25%, with differences under 50% off and 85% right in sign). Trends between faces are barely tested. No measured case had a halogen, a precursor or a large ligand, or was on Mo or a compound.", "In all 26 whole reactions that were checked against tabulated enthalpies (of metal halides, carbonyls and RuO₄), all four methods put the way from the gaseous precursor to the film too far uphill, by a mean 1.6 to 1.9 eV a molecule (47% to 57% of the mean size). Their spread doesn't show this error, and how it's shared among the steps is unknown.", "A random 75 early fragments were searched again, about three times as hard and from another seed. In rev-vdW-DF2 that found a state over 0.1 eV lower (3% of a mean formation energy) in 6 of them, by at most 0.8 eV. The larger ones among them had had about 50 to 65 starts on PET-MAD, where later ones have 112."], "first_starts_that_became_something_else_on_PET-MAD": {"Ti(CH3CH(CH2)CH3)CpCl* + Cl*": 22, "TiCpCl* + CH3CH(CH2)CH3* + Cl*": 9, "Ti(cyclo[CCHCHCHCH])(CH3CH(CH2)CH3)Cl2* + H*": 4}, "formation_energy_eV": {"reaction": "Ti(solid) + 9 CH4(g) + 2 HCl(g) → Ti(CH3CH(CH2)CH3)CpCl2* + 12 H2(g)", "rev-vdW-DF2": 3.69, "r²SCAN+rVV10": 4.43, "optB88-vdW": 3.39, "RPBE": 7.01, "range": "3.62 eV, 78% of their mean size (1.04 eV without RPBE)", "signs": "agree"}, "in_rev-vdW-DF2": {"bonded": "Ti to 4 Al and 1 Ti; C to 1 Al (×2); Cl to 1 Al (×2)", "bonds_to_the_slab_Å": {"Ti1–Ti(s)": [2.68], "Ti1–Al(s)": [2.75, 2.86, 2.87, 2.93], "C2–Al(s)": [2.18], "C15–Al(s)": [2.29], "Cl25–Al(s)": [2.4], "Cl26–Al(s)": [2.39]}, "own_bonds_Å": {"Ti1–C2": 2.4, "Ti1–H3": 2.05, "C2–C5": 1.55, "C5–C7": 1.53, "C5–C11": 1.53, "Ti1–C15": 2.65, "C15–C17": 1.46, "C17–C19": 1.38, "C19–C21": 1.43, "C15–C23": 1.46, "C21–C23": 1.4, "Ti1–Cl25": 2.43, "Ti1–Cl26": 2.45}, "bader_charge_e": -1.89, "bader_charges_e": {"Ti1": 1.09, "C2": -0.65, "C5": 0.07, "C7": 0.02, "C11": 0.01, "C15": -0.46, "C17": -0.09, "C19": -0.04, "C21": -0.16, "C23": -0.18, "Cl25": -0.76, "Cl26": -0.77}, "work_function_eV": {"clean": 4.27, "with_it": 4.17}, "d_band_centre_of_the_bonded_atoms_when_clean_eV": 1.13, "largest_move_of_a_slab_atom_Å": 0.23, "poses_and_their_eV_above_it_on_the_structures_mesh": [["Ti to 4 Al and 1 Ti; C to 1 Al (×2); Cl to 1 Al (×2)", 0.0], ["Ti to 3 Al and 1 Ti; C to 1 Al; Cl to 1 Al; Cl to 1 Al and 1 Ti", 0.3], ["Cl to 1 Al (×2)", 0.34], ["Cl to 1 Al (×2)", 0.36]], "structure_Å": "Ti1 0.00 0.00 1.48; C2 0.32 -2.21 2.37; H3 0.32 -1.30 3.03; H4 1.37 -2.53 2.43; C5 -0.60 -3.23 3.09; H6 -1.59 -3.26 2.58; C7 -0.85 -2.81 4.55; H8 -1.50 -3.53 5.06; H9 0.11 -2.78 5.10; H10 -1.32 -1.82 4.61; C11 0.00 -4.64 3.06; H12 -0.68 -5.36 3.55; H13 0.17 -4.99 2.03; H14 0.96 -4.66 3.60; C15 -0.45 2.46 2.36; H16 -0.31 1.55 2.97; C17 0.47 3.56 2.63; H18 1.55 3.45 2.71; C19 -0.25 4.73 2.75; H20 0.17 5.73 2.91; C21 -1.64 4.43 2.62; H22 -2.46 5.14 2.75; C23 -1.79 3.06 2.40; H24 -2.72 2.50 2.38; Cl25 -2.22 -0.31 2.40; Cl26 2.20 0.49 2.43; Ti(s) 0.04 0.03 -1.20; Al(s) -2.35 -0.83 0.06; Al(s) 0.00 -2.45 0.23; Al(s) 0.13 2.53 0.15; Al(s) 2.42 0.91 0.09"}, "run_times": ["a search for a fragment's poses with the learned potential PET-MAD (138 atoms): 1,349 s on 16 vCPUs (AMD EPYC).", "relaxations with a learned potential, and not DFT (138 atoms): 26 s on one shared H100.", "rev-vdW-DF2 relaxation of a slab, 6 runs (112 to 138 atoms): 58 to 3,489 s each on 16 vCPUs (AMD EPYC, Intel Xeon).", "rev-vdW-DF2 single point on a slab, with a search for lower electronic states, 3 runs (112 to 138 atoms): 32 to 568 s each on 16 vCPUs (AMD EPYC).", "r²SCAN+rVV10 single point on a slab, with a search for lower electronic states, 2 runs (112 to 138 atoms): 96 to 165 s each on 16 vCPUs (AMD EPYC).", "optB88-vdW single point on a slab, with a search for lower electronic states, 2 runs (112 to 138 atoms): 53 to 67 s each on 16 vCPUs (AMD EPYC).", "RPBE single point on a slab, with a search for lower electronic states, 2 runs (112 to 138 atoms): 35 to 51 s each on 16 vCPUs (AMD EPYC).", "rev-vdW-DF2 force constants of an adsorbate by finite differences in the DFT code, 5 runs (138 atoms): 915 to 2,496 s each on 16 vCPUs (AMD EPYC, Intel Xeon)."]}